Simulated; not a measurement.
{"formula": "MgGa2GeN4", "space_group": "I-42m", "property": "point defect", "of": {"defect": "Mg on Ga's site"}, "method": {"name": "HSE06 supercell at one k-point, with the atoms held where r²SCAN left them after a search in PBEsol, and corrected for its size", "program": "VASP 6.6.1, with our DFT code for the band gap and the permittivities, and pydefect 0.10.1 for the correction", "known_error": "This sort of defect wasn't checked systematically, but donors' levels deeper than 0.1 eV were 0.3 eV from measured ones on average, and anion vacancies' 0.5 eV; it binds localised holes less deeply than our study in r²SCAN, by up to 2 eV in the widest gaps."}, "notes": ["Charges from +1 to −1 were calculated, in a supercell of 80 atoms whose images lie 9.9 Å apart. There, at one mean-value k-point, away from Γ, VASP relaxed ten defect structures with PBEsol, and then, with r²SCAN, the best at each charge that the defect held. A relaxation stops, often at its first step in the second functional, once it is predicted to gain under 4 meV more in the first or 8 meV in the second, and that gain is counted. One that runs out of steps may have up to 50 meV left. The size correction (after Kumagai and Oba) uses a static permittivity of 9.1 to 9.7 by axis.", "Only the nearest neighbours are listed, so longer bonds may be left out.", "The remaining notes are on the crystal's structure and ground state.", "The gap in r²SCAN is typically 20 to 30% too narrow, by our tests."], "caution": "Some of these results are doubtful; see the notes after them.", "values": {"host_band_gap_eV": 3.43, "stable_charges": [0, -1], "further_charges_may_be_stable": true, "transition_levels": [{"charges": "0/-1", "above_valence_band_eV": 0.36, "below_conduction_band_eV": 3.07}]}, "structure": {"cell": {"a": 4.574, "c": 8.815}, "sites": [["Mg", "2a", 0, 0, 0], ["Ga", "4d", 0, 0.5, 0.25], ["Ge", "2b", 0, 0, 0.5], ["N", "8i", 0.2319, 0.2319, 0.3742]], "relaxed_in": "r²SCAN", "starting_structure": "a calculated one from the Alexandria database"}, "ground_state": {"method": "r²SCAN", "program": "our DFT code", "energy_above_hull_meV_per_atom": 24, "magnetic_order": "none"}, "notes_on_the_results": {"notes": ["VASP then ran HSE06 on two of the defect's structures and on the perfect cell, with the atoms held. Those are the states that were stable in r²SCAN or might become so, and the hybrid hasn't tested any other charge. The valence-band top is the perfect cell's highest level, moved by r²SCAN's step from its k-point to the true top, and the gap of 3.4 eV is HSE06's by our DFT code.", "As the Fermi level rises through the gap, the defect's charge goes from 0 to −1. (0/−1) lies 0.36 eV above the valence-band top and 3.07 eV below the conduction-band bottom. No positive state was found to be stable in the gap (but no starting structure put a second hole into the first one's distortion).", "Counting from the valence-band top, the study from r²SCAN's energies, in the same gap, has (0/−1) at 0.60 eV. That study's energy at a charge of 0 isn't plain r²SCAN's, whose self-interaction tends to spread a carrier. The trapped hole's energy is taken from its orbital, as calculated in the same structure without that carrier.", "At a charge of −1, it has 4 N at 2.04 Å, where Ga had 4 N at 1.96 Å. At a charge of 0, with one unpaired electron and 57% of the atoms' spin on one N, it has 4 N at 2.01 to 2.13 Å, where Ga had 4 N at 1.96 Å.", "With self-interaction taken out, the study in r²SCAN traps a hole 0.60 eV from the valence-band top, at a charge of 0. Methods can differ by half an eV or more on such a carrier, even on one structure.", "HSE06 often makes so wide a gap too narrow, by a few tenths of an eV or, in the widest, by over 2 eV, so levels may lie further from one edge or both than is given, and one just inside the true gap may be missed."]}, "run_times": {"this_property": ["Our DFT code, r²SCAN single point (8 atoms, 5×5×5 k-mesh): 6 s on 4 vCPUs (AMD EPYC).", "Our DFT code, HSE06 single point with band energies (8 atoms, 5×5×5 k-mesh, bands at 1 k-point): 22 s on 16 vCPUs (AMD EPYC).", "Our DFT code, r²SCAN single point with band energies (8 atoms, 245 k-points, bands at 4 k-points): 7 s on 4 vCPUs (AMD EPYC).", "Our DFT code, r²SCAN DFPT Γ-point phonons, permittivity and Born charges with their ground state (8 atoms, 147 k-points, further k-points of its own for the field's response): 18 s on 16 vCPUs (AMD EPYC).", "pydefect, finite-size charge corrections, 13 runs: 2 to 4 s each on 4 vCPUs (AMD EPYC), summing to 37 s.", "Its runs, timed or not, include those on the perfect crystal, and the semilocal search for the defect's structures."]}}